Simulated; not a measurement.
{"fragment": "RuI", "formula": "RuI", "face": "CsCl-type RuSi(110)", "about": "Part of a network of reactions for the thermal atomic layer deposition of RuSi on itself. The slab was cut from the crystal at rev-vdW-DF2's lattice (a = 2.931 Å), and is 6.3 Å thick, with its lowest 50% of atoms held and Ru and Si outermost. In rev-vdW-DF2 it had the lowest surface energy of 8 endings of 5 low-index faces that aren't polar, each in its smallest cell, at chemical potentials midway between those of the film's equilibria with its two neighbouring solids. In rev-vdW-DF2's tests of this slab with Cl, CO and an adatom, a finer k-mesh than the energies' moved an energy of adsorption by up to 0.03 eV (1.5%), a wider cell (where the site was the same) by 0.02 eV (1.1%), and more held layers by 0.04 eV (2.2%), where the percentages are of those energies' mean size. The film is taken to be this form of the crystal, though it may grow in another, or be amorphous.", "method": "Plane-wave PAW DFT. rev-vdW-DF2 made the structures and vibrations, from starts that learned potentials proposed, and r²SCAN+rVV10, optB88-vdW and RPBE are single points on those structures. optB88-vdW is close kin to rev-vdW-DF2, so their agreement shows little, and RPBE has no dispersion, so it binds large fragments too weakly. A star marks what is adsorbed. Each fragment is alone in its cell on a clean face, where a film that grows is crowded and rough. Energies are electronic, with no zero-point energy unless they say so. The slab is Ru32Si32, with its lowest 32 atoms held, in a cell of 0.97 nm² by 22.5 Å, with a dipole correction. Its k-mesh is 2×2 shifted for structures and 3×3 for energies, which are extrapolated from a Gaussian smearing of 0.2 eV. Each energy had a search for lower electronic states. rev-vdW-DF2's also tested for a magnet, and the other methods have spin only where it found one. Free molecules and solids were relaxed in rev-vdW-DF2 too, in cells and meshes of their own, and each method has one cutoff for them and the slab. Atoms count as bonded within 1.22 times the sum of their covalent radii plus 0.1 Å, and hollows of different stacking aren't told apart. Wavenumbers are with the slab held still, so by the reduced mass the stretch of a bond to one of its atoms is too low, by up to about half where that atom is much the lighter.", "search": "The learned potential PET-MAD relaxed 40 starts, which were made by docking it at random sites. It then tried 16 changes to the lowest. Another learned potential relaxed 48 more starts. DFT relaxed 5 of the proposed structures.", "known_errors": ["Against 9 binding energies of H, O and small molecules on Ru, Rh and Ir, derived from measurements, the mean absolute error was 0.33 eV (29% of the mean size) in rev-vdW-DF2, 0.49 (43%) in r²SCAN+rVV10, 0.33 (29%) in optB88-vdW and 0.29 (25%) in RPBE. In rev-vdW-DF2, all of them were too strong. RPBE's error is mostly that of NH₃ and two alkanes, which it binds too weakly or not at all. In rev-vdW-DF2, 7 differences between them of over 0.2 eV (0.61 on average) were 25% off, and 100% had the right sign. So rev-vdW-DF2 missed our pass mark (0.2 eV and 25%, with differences under 50% off and 85% right in sign). Trends between faces are barely tested. No measured case had a halogen, a precursor or a large ligand, or was on Mo or a compound.", "In all 26 whole reactions that were checked against tabulated enthalpies (of metal halides, carbonyls and RuO₄), all four methods put the way from the gaseous precursor to the film too far uphill, by a mean 1.6 to 1.9 eV a molecule (47% to 57% of the mean size). Their spread doesn't show this error, and how it's shared among the steps is unknown.", "A random 75 early fragments were searched again, about three times as hard and from another seed. In rev-vdW-DF2 that found a state over 0.1 eV lower (3% of a mean formation energy) in 6 of them, by at most 0.8 eV. The larger ones among them had had about 50 to 65 starts on PET-MAD, where later ones have 112."], "formation_energy_eV": {"reaction": "Ru(solid) + HI(g) → RuI* + 0.5 H2(g)", "rev-vdW-DF2": -0.09, "r²SCAN+rVV10": -0.38, "optB88-vdW": -0.21, "RPBE": 0.21, "range": "0.59 eV, 265% of their mean size (0.29 eV without RPBE)", "signs": "differ, but only by RPBE's"}, "in_rev-vdW-DF2": {"bonded": "Ru to 2 Ru and 2 Si; I to 1 Ru", "bonds_to_the_slab_Å": {"Ru1–Si(s)": [2.22, 2.37], "Ru1–Ru(s)": [2.48, 2.91], "I2–Ru(s)": [2.85]}, "own_bonds_Å": {"Ru1–I2": 2.7}, "bader_charge_e": -0.73, "bader_charges_e": {"Ru1": -0.48, "I2": -0.25}, "work_function_eV": {"clean": 5.14, "with_it": 5.06}, "d_band_centre_of_the_bonded_atoms_when_clean_eV": -1.33, "moment_of_the_cell_μB": 0.93, "largest_move_of_a_slab_atom_Å": 0.32, "wavenumbers_cm-1": "36 60 81 132 169 200", "poses_and_their_eV_above_it_on_the_structures_mesh": [["Ru to 2 Ru and 2 Si; I to 1 Ru", 0.0], ["Ru to 2 Ru and 2 Si; I to 2 Ru", 0.01], ["Ru to 2 Ru and 2 Si", 0.02], ["Ru to 2 Ru and 2 Si; I to 1 Ru", 0.09]], "structure_Å": "Ru1 0.00 0.00 1.51; I2 0.10 -2.42 2.70; Si(s) -1.21 -0.87 -0.13; Si(s) 0.83 1.79 0.21; Ru(s) -1.80 1.61 -0.12; Ru(s) 1.70 -0.77 -0.13; Ru(s) -0.07 -3.17 -0.05"}, "run_times": ["a search for a fragment's poses with the learned potential PET-MAD (66 atoms): 73 s on 16 vCPUs (AMD EPYC).", "relaxations with a learned potential, and not DFT (66 atoms): 5 s on one shared H100.", "rev-vdW-DF2 relaxation of a slab, 6 runs (64 to 66 atoms): 22 to 172 s each on 16 vCPUs (AMD EPYC, Intel Xeon).", "rev-vdW-DF2 single point on a slab, with a search for lower electronic states, 3 runs (64 to 66 atoms): 13 to 180 s each on 16 vCPUs (AMD EPYC).", "r²SCAN+rVV10 single point on a slab, with a search for lower electronic states, 2 runs (64 to 66 atoms): 57 to 624 s each on 16 vCPUs (AMD EPYC, Intel Xeon).", "optB88-vdW single point on a slab, with a search for lower electronic states, 2 runs (64 to 66 atoms): 25 to 216 s each on 16 vCPUs (AMD EPYC, Intel Xeon).", "RPBE single point on a slab, with a search for lower electronic states, 2 runs (64 to 66 atoms): 15 to 132 s each on 16 vCPUs (AMD EPYC).", "rev-vdW-DF2 force constants of an adsorbate by finite differences in the DFT code (66 atoms): 172 s on 16 vCPUs (AMD EPYC)."]}